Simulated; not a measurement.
{"formula": "NaGaSeS", "space_group": "I2_12_12_1", "property": "electric field gradients and quadrupole couplings", "method": {"name": "r²SCAN+rVV10", "program": "dft", "known_error": "In our tests on 74 crystals, 83 quadrupole couplings of various elements lay typically 10% from the measured ones, and within 25% four times in five, though small ones can be far off."}, "notes": ["The gradients are for atoms at rest. Vzz is the tensor's principal value of largest size. A coupling is the size of eQVzz/h, for the isotope's tabulated quadrupole moment Q (Stone, IAEA, INDC(NDS)-0833, 2021).", "The remaining notes are on the crystal's structure and ground state.", "The gap in r²SCAN+rVV10 is typically 20 to 30% too narrow, by our tests."], "caution": "Some of these results are doubtful; see the notes after them.", "values": {"sites": {"Na": {"Vzz_1e21_V_per_m2": 1.07, "asymmetry": 0.52, "isotope": "23Na", "quadrupole_coupling_size_MHz": 2.69, "highest_NQR_line_MHz": 1.41}, "Ga": {"Vzz_1e21_V_per_m2": 3.57, "asymmetry": 0.51, "Vzz_axis": "along c", "isotope": "69Ga", "quadrupole_coupling_size_MHz": 14.8, "highest_NQR_line_MHz": 7.69}, "Se": {"Vzz_1e21_V_per_m2": 19.5, "asymmetry": 0.99}, "S": {"Vzz_1e21_V_per_m2": -10.3, "asymmetry": 0.95, "isotope": "33S", "quadrupole_coupling_size_MHz": 17.3, "highest_NQR_line_MHz": 9.85}}}, "structure": {"cell": {"a": 6.406, "b": 6.558, "c": 9.104}, "sites": [["Na", "4c", 0, 0.25, 0.0983], ["Ga", "4c", 0, 0.25, 0.6198], ["Se", "4a", 0.7006, 0, 0.25], ["S", "4b", 0.25, 0.9333, 0]], "relaxed_in": "r²SCAN+rVV10", "starting_structure": "a calculated one from the Open Quantum Materials Database"}, "ground_state": {"method": "r²SCAN+rVV10", "program": "dft", "energy_above_hull_meV_per_atom": 7, "magnetic_order": "none"}, "notes_on_the_results": {"notes": ["By Löwdin's projections, Ga's p orbital along the axis of Vzz holds 0.56 electrons, and the two across it 0.59 each on average. These counts move charge from anions to cations, so they compare only between sites with like neighbours, and to about 0.03 electron. In our tests an imbalance of under 0.2 electron followed the gradient poorly.", "Where the asymmetry is near 1, Vzz's sign and axis say little."]}, "run_times": {"this_property": ["r²SCAN+rVV10 single point with electric field gradients (8 atoms, 192 k-points): 26 s on 4 vCPUs (Intel Xeon).", "r²SCAN+rVV10 single point (8 atoms, 192 k-points): 32 s on 4 vCPUs (Intel Xeon).", "Together these used 3.9 vCPU-minutes."]}}